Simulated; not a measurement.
{"formula": "Hf2Zr2O", "space_group": "P4/mmm", "property": "electric field gradients and quadrupole couplings", "method": {"name": "r²SCAN", "program": "dft", "known_error": "In our tests on 74 crystals, 83 quadrupole couplings of various elements lay typically 10% from the measured ones, and within 25% four times in five, though small ones can be far off."}, "notes": ["The gradients are for atoms at rest. Vzz is the tensor's principal value of largest size. A coupling is the size of eQVzz/h, for the isotope's tabulated quadrupole moment Q (Stone, IAEA, INDC(NDS)-0833, 2021). A site's number counts its element's sites in the structure's order.", "Spin–orbit coupling is left out, which can move the gradients at and beside Hf. In our tests it moved some heavy elements' by next to nothing, and Bi's in Bi₂Se₃ by over half."], "caution": "Some of these results are doubtful; see the notes after them.", "values": {"sites": {"Hf1": {"Vzz_1e21_V_per_m2": 3.96, "asymmetry": 0.0, "isotope": "177Hf", "quadrupole_coupling_size_MHz": 323, "highest_NQR_line_MHz": 69.2}, "Hf2": {"Vzz_1e21_V_per_m2": 3.5, "asymmetry": 0.0, "isotope": "177Hf", "quadrupole_coupling_size_MHz": 285, "highest_NQR_line_MHz": 61.2}, "Zr": {"Vzz_1e21_V_per_m2": 1.43, "asymmetry": 0.69, "isotope": "91Zr", "quadrupole_coupling_size_MHz": 6.09, "highest_NQR_line_MHz": 1.69}, "O": {"Vzz_1e21_V_per_m2": -0.2, "asymmetry": 0.0, "Vzz_axis": "along c (towards a neighbouring Hf)", "isotope": "17O", "quadrupole_coupling_size_MHz": 0.126, "highest_NQR_line_MHz": 0.038}}}, "structure": {"cell": {"a": 4.562, "c": 4.44}, "sites": [["Hf", "1a", 0, 0, 0], ["Hf", "1c", 0.5, 0.5, 0], ["Zr", "2e", 0, 0.5, 0.5], ["O", "1b", 0, 0, 0.5]], "relaxed_in": "r²SCAN", "starting_structure": "a calculated one from the Alexandria database"}, "ground_state": {"method": "r²SCAN", "program": "dft", "energy_above_hull_meV_per_atom": 55, "magnetic_order": "none"}, "notes_on_the_results": {"notes": ["By Löwdin's projections, O's p orbital along the axis of Vzz holds 1.65 electrons, and the two across it 1.64 each on average. These counts move charge from anions to cations, so they compare only between sites with like neighbours, and to about 0.03 electron. In our tests an imbalance of under 0.2 electron followed the gradient poorly.", "At Hf1, Hf2 and Zr, a coarser mesh of k-points may change the gradient by up to a quarter, or by 0.04 × 10²¹ V/m² where it is small."]}, "run_times": {"this_property": ["r²SCAN single point with electric field gradients, 2 runs (5 atoms): 22 s (2,016 k-points) and 37 s (4,312 k-points) on 4 vCPUs (AMD EPYC).", "r²SCAN single point (5 atoms, 972 k-points): 15 s on 4 vCPUs (AMD EPYC).", "Together these used 4.9 vCPU-minutes."]}}